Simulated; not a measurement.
{"material": "amorphous SiO₂/largely crystalline HfO₂ with an oxide layer of 75% Li and 25% W", "family": "dipole layers between amorphous silica and largely crystalline hafnia", "design": {"dopant": "Li", "codopant": "W", "share": 25}, "added_cations_1e14_per_cm2": {"Li": 5.44, "W": 1.81}, "method": "Learned potentials made this structure. NEP89 quenched the two films, and PET-MAD relaxed them, and then, with every mass set to 25 u, melted the middle of the stack at 5000 K, held it at 3200 K for 4.5 ps, cooled it to 1400 K in 9 ps and then to 100 K, and relaxed it. r²SCAN at 500 eV (PAW, Γ point, dipole correction) then relaxed it for up to 12 steps, towards 0.12 eV/Å. Atoms tagged 0 stayed where the potentials put them, and those tagged 2 moved as one body. The undoped stacks' and crystalline oxides' values were calculated beforehand in the DFT code, with the same PAW files. A threshold shift is the vacuum step of a blank, which is the same stack with a layer of HfO₂, less this stack's.", "check_against_measurements": "This method missed its check: for six elements, differences between mean shifts were 0.32 V off, where 0.25 was allowed and predicting no change gives 0.44. That supports a large change's direction, and not its size. The other quantities are unchecked. No measured shift was compared for Li. No measured shift was compared for W.", "limits": "There is no silicon channel, gate metal or fixed charge, and the layer was put at the interface by hand. The potentials have no explicit long-range electrostatics. PET-MAD's energies favour large dipoles more than r²SCAN's do, so it probably exaggerates differences between layers. The slab's free faces can set its gap. The melt's height is fixed by an assumed volume for each oxide, which the added thickness mostly repeats.", "note": "This is one small glass. Its step scatters from glass to glass by 0.6 to 1.2 V, depending on the layer, so only the mean of many is a prediction. A state's shares are as the DFT code divides it among the atoms, and another division would give other shares.", "zero_of_the_shifts": "The blank only adds HfO₂ to HfO₂, which should shift nothing, yet its vacuum step lies 0.26 ± 0.05 V from that of the stack with no layer, for an unknown cause. So the zero of these shifts is unsure by about that much, and those from the blank were mostly more negative than the measured ones.", "threshold_shift_of_all_cells_V": {"mean": -0.741, "standard_error": 0.079, "cells": 127, "mean_from_the_stack_with_no_layer": -0.474}, "r2SCAN": {"vacuum_step_hafnia_less_silica_eV": -0.071, "slab_gap_eV": 2.436, "highest_filled_state_shares": {"O": 0.95, "Si": 0.0, "Hf": 0.05, "Li": 0.0, "W": 0.0}, "lowest_empty_state_shares": {"O": 0.38, "Si": 0.0, "Hf": 0.06, "Li": 0.0, "W": 0.56}, "threshold_shift_V": -1.454, "largest_force_left_eV_per_angstrom": 0.101, "dopants": {"Li": {"effective_coordination_number": 2.94, "oxygen_bond_angstrom": 1.938, "share_of_its_oxygens_on_Si": 0.59, "share_of_its_oxygens_on_Hf": 0.53}, "W": {"effective_coordination_number": 5.16, "oxygen_bond_angstrom": 1.869, "share_of_its_oxygens_on_Si": 0.0, "share_of_its_oxygens_on_Hf": 1.0}}, "Si_O_Si_bridges": 43, "oxygens_on_one_Si": 10, "O_O_bonds": 0}, "structure_from_the_learned_potentials": {"cell_angstrom": [10.5, 10.5, 28.0], "elements": "O Si Si O O O Si O O O O Si O Si Si O Si Si O O O Si Si O O O O O O O O O Si O O O Si Si O O O Si O O O O Si O Si O Si O O O O Si O O Si Si O O Si Si O O Si O Si O O O Hf O O Hf O O Hf O O O Hf Hf Hf O O Hf O O Hf O O Hf O O O Hf O O O O O O Hf Hf O O O O O O O O O O O Hf Hf O O O O O O Hf Hf O O Hf O O Hf Hf Hf O O O O Hf O Hf Hf Hf Li O O Li O O O O O W O W Li Li O Li Li", "tags": "11011110011110101111101110110111100101000000001100000110011111001001000012212211222112212211122211111112211121121222122111212212221122222111122111111111111111111", "positions_angstrom": [[1.383, 2.361, 9.588], [1.896, 8.17, 9.378], [0.545, 3.571, 8.828], [0.341, 2.822, 12.015], [0.244, 4.574, 10.072], [8.943, 4.594, 11.836], [5.267, 2.468, 11.646], [4.433, 6.752, 5.242], [5.133, 9.379, 5.738], [8.79, 9.244, 10.53], [4.858, 5.524, 9.484], [6.751, 5.917, 13.454], [1.752, 0.768, 11.97], [8.955, 9.348, 6.878], [4.183, 7.43, 13.574], [5.259, 4.156, 5.298], [3.159, 0.817, 12.858], [9.972, 8.498, 11.403], [9.237, 9.273, 15.74], [5.077, 1.753, 10.127], [3.704, 4.202, 17.747], [8.358, 6.497, 8.132], [4.259, 9.109, 11.062], [5.198, 4.04, 11.801], [3.839, 2.221, 12.524], [4.256, 7.725, 7.679], [8.688, 6.445, 9.724], [9.294, 7.245, 12.145], [6.817, 6.023, 8.055], [5.62, 9.609, 10.306], [7.652, 6.914, 14.361], [10.432, 9.318, 12.741], [5.868, 0.511, 9.443], [9.848, 2.943, 7.854], [9.446, 10.3, 8.092], [4.342, 7.696, 11.892], [4.066, 5.213, 5.676], [0.82, 1.688, 10.981], [5.896, 3.523, 7.708], [5.955, 1.586, 5.782], [10.474, 4.151, 5.565], [6.244, 3.152, 6.162], [1.408, 8.662, 7.915], [2.59, 8.597, 5.674], [10.284, 9.016, 5.953], [8.441, 7.936, 7.452], [8.006, 5.453, 10.847], [10.018, 0.908, 10.45], [6.064, 0.06, 6.396], [7.864, 3.404, 5.975], [1.165, 8.214, 6.382], [2.559, 4.74, 5.228], [1.379, 4.453, 7.731], [7.476, 0.758, 9.545], [4.078, 10.18, 12.219], [1.242, 4.994, 6.18], [0.971, 6.608, 6.211], [2.53, 6.666, 9.291], [0.049, 4.386, 11.706], [8.939, 0.071, 9.606], [5.171, 6.133, 13.721], [7.19, 4.341, 9.927], [9.262, 3.897, 6.64], [3.867, 6.323, 8.468], [3.061, 9.122, 9.983], [5.434, 0.229, 7.896], [4.122, 8.143, 6.081], [0.676, 8.155, 10.397], [6.134, 4.733, 8.769], [9.126, 5.378, 7.282], [7.634, 10.082, 6.239], [3.843, 5.244, 7.275], [3.096, 2.766, 16.549], [5.434, 7.644, 20.955], [5.433, 10.367, 20.762], [8.245, 4.731, 15.776], [8.934, 7.643, 20.954], [7.186, 5.157, 22.717], [5.344, 4.984, 18.63], [8.476, 8.424, 18.196], [8.936, 10.367, 20.762], [0.183, 2.716, 22.767], [8.934, 3.864, 22.344], [9.159, 10.306, 18.704], [9.252, 8.114, 14.001], [3.683, 5.158, 22.717], [8.932, 2.393, 20.954], [1.434, 5.553, 14.689], [3.683, 7.966, 22.769], [7.183, 2.716, 22.772], [0.081, 7.472, 17.214], [1.203, 3.658, 17.618], [7.652, 2.156, 15.2], [8.935, 9.113, 22.345], [0.184, 7.966, 22.768], [0.184, 10.408, 22.719], [8.522, 3.421, 17.24], [2.038, 0.17, 18.459], [6.133, 3.245, 18.48], [6.787, 6.55, 19.123], [3.711, 6.25, 19.139], [0.489, 9.234, 18.051], [4.846, 1.748, 16.395], [0.183, 5.158, 22.717], [1.934, 3.863, 22.343], [10.35, 2.55, 16.604], [3.573, 1.187, 19.126], [0.121, 7.137, 15.026], [7.184, 10.406, 22.719], [8.969, 0.981, 17.073], [6.477, 1.684, 12.324], [8.935, 5.117, 20.759], [7.988, 9.982, 13.626], [1.934, 10.366, 20.762], [5.434, 5.118, 20.761], [5.434, 2.393, 20.956], [6.702, 0.041, 16.08], [5.434, 3.864, 22.344], [7.183, 6.529, 21.243], [1.633, 1.35, 16.808], [0.19, 1.081, 19.116], [7.256, 0.75, 18.926], [1.934, 2.392, 20.954], [2.687, 3.914, 14.993], [3.684, 2.717, 22.77], [3.683, 1.277, 21.245], [4.584, 10.187, 15.751], [7.184, 7.965, 22.771], [1.933, 5.117, 20.76], [1.934, 9.113, 22.344], [3.488, 9.758, 17.268], [4.674, 8.678, 14.434], [0.183, 6.528, 21.242], [5.435, 9.114, 22.345], [0.182, 1.278, 21.244], [1.933, 7.644, 20.952], [3.684, 10.407, 22.72], [1.693, 6.291, 16.77], [0.353, 6.47, 18.959], [1.99, 5.294, 18.55], [7.176, 4.486, 14.065], [7.183, 1.278, 21.245], [3.683, 6.529, 21.243], [6.922, 1.929, 17.284], [7.428, 2.796, 13.372], [6.485, 5.549, 16.856], [10.16, 4.215, 15.339], [7.056, 10.487, 12.064], [2.758, 6.839, 13.957], [0.902, 5.215, 12.761], [6.908, 6.162, 11.834], [8.819, 6.442, 16.753], [10.025, 1.258, 14.824], [7.21, 7.25, 17.526], [5.937, 8.293, 16.985], [8.392, 0.381, 15.141], [3.974, 3.994, 13.35], [0.704, 0.236, 13.722], [3.059, 0.54, 14.441], [5.131, 0.016, 18.97], [5.009, 5.768, 11.368]]}, "structure_after_r2SCAN": {"cell_angstrom": [10.5, 10.5, 28.0], "elements": "O Si Si O O O Si O O O O Si O Si Si O Si Si O O O Si Si O O O O O O O O O Si O O O Si Si O O O Si O O O O Si O Si O Si O O O O Si O O Si Si O O Si Si O O Si O Si O O O Hf O O Hf O O Hf O O O Hf Hf Hf O O Hf O O Hf O O Hf O O O Hf O O O O O O Hf Hf O O O O O O O O O O O Hf Hf O O O O O O Hf Hf O O Hf O O Hf Hf Hf O O O O Hf O Hf Hf Hf Li O O Li O O O O O W O W Li Li O Li Li", "tags": "11011110011110101111101110110111100101000000001100000110011111001001000012212211222112212211122211111112211121121222122111212212221122222111122111111111111111111", "positions_angstrom": [[1.347, 2.341, 9.586], [1.844, 8.144, 9.379], [0.545, 3.571, 8.828], [0.237, 2.776, 11.984], [0.19, 4.555, 10.064], [8.836, 4.547, 11.826], [5.098, 2.454, 11.604], [4.433, 6.752, 5.242], [5.133, 9.379, 5.738], [8.729, 9.163, 10.417], [4.857, 5.532, 9.465], [6.492, 5.957, 13.375], [1.644, 0.707, 11.925], [8.955, 9.348, 6.878], [3.906, 7.369, 13.504], [5.259, 4.156, 5.298], [3.021, 0.771, 12.846], [9.855, 8.382, 11.318], [9.024, 9.284, 15.567], [4.933, 1.696, 10.095], [3.306, 4.207, 17.73], [8.358, 6.497, 8.132], [4.14, 9.111, 11.049], [4.972, 4.021, 11.693], [3.71, 2.181, 12.547], [4.256, 7.725, 7.679], [8.679, 6.44, 9.711], [9.102, 7.146, 12.039], [6.817, 6.023, 8.055], [5.529, 9.575, 10.306], [7.275, 7.07, 14.246], [10.275, 9.212, 12.659], [5.793, 0.486, 9.452], [9.848, 2.943, 7.854], [9.446, 10.3, 8.092], [4.114, 7.68, 11.838], [4.066, 5.213, 5.676], [0.736, 1.654, 10.951], [5.896, 3.523, 7.708], [5.955, 1.586, 5.782], [10.474, 4.151, 5.565], [6.244, 3.152, 6.162], [1.408, 8.662, 7.915], [2.59, 8.597, 5.674], [10.284, 9.016, 5.953], [8.441, 7.936, 7.452], [7.955, 5.52, 10.874], [9.927, 0.889, 10.434], [6.064, 0.06, 6.396], [7.864, 3.404, 5.975], [1.165, 8.214, 6.382], [2.559, 4.74, 5.228], [1.379, 4.453, 7.731], [7.402, 0.722, 9.562], [4.015, 10.195, 12.198], [1.242, 4.994, 6.18], [0.971, 6.608, 6.211], [2.531, 6.665, 9.288], [-0.062, 4.336, 11.682], [8.871, 0.04, 9.589], [4.889, 6.054, 13.59], [7.174, 4.362, 9.936], [9.262, 3.897, 6.64], [3.867, 6.323, 8.468], [2.945, 9.171, 9.972], [5.434, 0.229, 7.896], [4.122, 8.143, 6.081], [0.603, 8.034, 10.366], [6.134, 4.733, 8.769], [9.126, 5.378, 7.282], [7.634, 10.082, 6.239], [3.843, 5.244, 7.275], [2.786, 2.669, 16.618], [4.978, 7.76, 20.75], [4.976, 10.484, 20.557], [8.012, 4.731, 15.701], [8.477, 7.76, 20.749], [6.729, 5.274, 22.512], [4.938, 5.064, 18.459], [8.019, 8.507, 17.914], [8.48, 10.483, 20.558], [-0.273, 2.833, 22.562], [8.477, 3.981, 22.139], [8.735, 10.327, 18.54], [8.978, 8.113, 13.885], [3.226, 5.274, 22.512], [8.475, 2.509, 20.749], [1.184, 5.485, 14.682], [3.226, 8.082, 22.564], [6.727, 2.832, 22.567], [-0.315, 7.505, 17.055], [0.865, 3.619, 17.566], [7.346, 2.16, 15.017], [8.479, 9.23, 22.14], [-0.272, 8.082, 22.563], [-0.272, 10.525, 22.514], [8.187, 3.416, 17.124], [1.605, 0.149, 18.322], [5.798, 3.367, 18.236], [6.359, 6.673, 18.915], [3.285, 6.354, 18.942], [0.056, 9.247, 17.977], [4.543, 1.636, 16.379], [-0.274, 5.275, 22.512], [1.478, 3.98, 22.138], [10.038, 2.501, 16.563], [3.062, 1.385, 18.869], [-0.255, 7.016, 14.904], [6.727, 10.523, 22.514], [8.584, 0.969, 16.904], [6.36, 1.732, 12.242], [8.479, 5.234, 20.554], [7.772, 9.975, 13.45], [1.478, 10.483, 20.557], [4.978, 5.234, 20.556], [4.978, 2.509, 20.751], [6.431, 0.002, 15.861], [4.978, 3.981, 22.139], [6.727, 6.645, 21.038], [1.259, 1.292, 16.642], [-0.255, 1.173, 18.884], [6.822, 0.808, 18.744], [1.478, 2.509, 20.749], [2.424, 3.851, 15.041], [3.227, 2.833, 22.565], [3.227, 1.394, 21.04], [4.319, 10.052, 15.739], [6.728, 8.082, 22.566], [1.476, 5.234, 20.556], [1.478, 9.23, 22.14], [3.12, 9.752, 17.239], [4.404, 8.611, 14.351], [-0.274, 6.644, 21.038], [4.978, 9.231, 22.14], [-0.274, 1.394, 21.039], [1.477, 7.761, 20.747], [3.227, 10.524, 22.515], [1.336, 6.33, 16.662], [-0.081, 6.516, 18.787], [1.59, 5.327, 18.417], [6.992, 4.55, 13.969], [6.726, 1.395, 21.04], [3.227, 6.645, 21.038], [6.562, 1.964, 17.113], [7.383, 2.9, 13.177], [6.085, 5.642, 16.626], [9.898, 4.181, 15.282], [6.759, 10.488, 11.998], [2.49, 6.801, 13.932], [0.78, 5.172, 12.724], [6.734, 6.164, 11.766], [8.435, 6.452, 16.671], [9.732, 1.273, 14.697], [6.757, 7.306, 17.293], [5.453, 8.376, 16.828], [8.096, 0.405, 14.972], [3.78, 3.98, 13.341], [0.502, 0.175, 13.7], [2.837, 0.436, 14.4], [4.65, 0.198, 18.76], [4.819, 5.742, 11.319]]}, "run_times": ["melt and quench of 2 cells with the learned potential PET-MAD, 64 runs (161 atoms): 2,930 to 5,419 s each on 4 vCPUs (AMD EPYC, Intel Xeon).", "r²SCAN relaxation, 127 runs (161 atoms): 95 to 744 s each on 16 vCPUs (AMD EPYC, Intel Xeon).", "HSE06 single point, 4 runs (161 atoms): 447 to 603 s each on 16 vCPUs (AMD EPYC, Intel Xeon)."]}